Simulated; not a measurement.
{"film": "organosilicate glass (SiCOH) with one methyl group to three Si", "gas": "H₂S", "bond": "Si–CH₃", "reaction": "Si–CH₃ + H₂S → Si–SH + CH₄", "method": "Plane-wave PAW DFT in VASP 6.6.1, at Γ, in fixed periodic cells with one molecule and no spin. The learned potential PET-MAD, with D3(BJ), proposed paths from each bond's roomiest sides, chose the bonds that DFT repeats, and chose the optimiser's steps. r²SCAN+rVV10 converged every minimum and saddle on its own forces at 400 eV, and relaxed down both sides of each saddle. Vibrations, and the energies that an outcome or a doubt quotes, are also at those settings. The other energies are single points at those structures, at 600 eV and with harder PAW datasets for most non-metals, in r²SCAN+rVV10, r²SCAN, rev-vdW-DF2 and PBE0-D3(BJ), of which the last three may prefer other structures. The top and the products were also tried as a triplet and with opposed spins, in r²SCAN+rVV10.", "cells": "The film is modelled by 5 periodic cells, with no surface, which were chosen from 12 for a low energy and a wide gap. Each was built from chosen groups, with no dangling bond, by Wooten, Winer and Weaire's bond switching on our own rough springs, at a chosen 1.72 g/cm³, so its chemistry is assumed, and a deposited film has more defects. The learned potential PET-MAD-S 1.6 then relaxed each, with or without a brief anneal, and kept whichever of 60 or more local disturbances lowered it, and r²SCAN+rVV10 relaxed it to zero stress. This record uses 3 of them, with their atoms relaxed again in VASP.", "atoms_in_a_cell": {"Si": 30, "C": 10, "O": 55, "H": 30}, "check_against_measurements": "These reactions missed our check against the literature, which is thin, and covers only H₂O and H₂ at Si–O, Ge–O, Si–Si and Si–N. With zero-point energies, r²SCAN+rVV10's lowest energies of reaction were 0.5 to 1.6 eV under four measured enthalpies, in silica, a sodium silicate and amorphous silicon, with one sign right. That mean error of 1.1 eV, or 530% of their size, misses both our first mark of 35% and the looser 0.3 eV that replaced it. Looking afterwards, we found each measured value between our lowest and typical ones, so these quickly made cells' most strained bonds are probably weaker than those that such measurements see. Only two of three measured orders were right, as H₂ came out harder to free from silicon than from its nitride. Two barriers met their mark of 25% on average, which says little: H₂'s release from silicon was 36% too high, and SiO₂'s typical barrier for H₂O matched a value that a model only extrapolates from the growth of cracks.", "known_errors": "In 14 such reactions of small molecules, all four functionals put the top too low against CCSD(T), by 0.16 to 0.23 eV on average (12 to 18%). So their agreement doesn't bound the error, and a rate may be 10³ to 10⁴ times too high at 25 °C, though tunnelling would raise the true one. Their energies of reaction were 0.03 to 0.05 eV off (4 to 8%). At 26 bonds in films, none of them a sulphide or selenide, our second DFT code agreed in r²SCAN+rVV10 to about 0.01 eV (1 to 2%). So did a 2×2×2 mesh, but for In₂O₃ and silicon's Si–Si, where it was 0.05 to 0.08 eV higher (3 to 13%). The search can miss the molecule's lowest pose near a bond, which leaves a barrier too low. The rest is by the learned potential. In a cell twice as wide, tops moved by 0.05 eV on average (3%) and products by 0.08 eV (13%), mostly down. The choice of random bonds leaves a typical value unsure by about 0.2 eV (11% of a top, and 27% of an energy of reaction), and a lowest value depends on these cells' few most strained bonds. In eight cases of silicon's compounds with no metal, a search with twice the effort moved no lowest or median top or energy of reaction by over 0.07 eV (7% of their mean size).", "definitions": "The molecule H–Y splits across one of the film's bonds M–X, to give M–Y and X–H. Here M is Si, X is C, and Y is the molecule's S. Energies over the free gas include the strain of making room in a cell of fixed volume, which a surface would spare, and which can outweigh the bonds' own energies in a dense film or for a large molecule. The molecule reacts alone, inside the film. A second molecule, a surface, a charge or a radical can lower the barrier greatly. Other reactions, as where H goes to an atom that isn't bonded to M, weren't searched, and may be easier or end lower. These products too may lie lower once they have moved further apart. The top is the path's highest saddle, and the barrier counts from the lowest minimum found before it, which is usually the intact molecule near the bond or bound to M. Its way through the film to that minimum isn't included, and may be the slower step. The potential also proposed other forms of the molecule and of the products near the path's two ends, and the ways between those and the path weren't followed. The energy of reaction is that of the products' lowest form found, with the molecule that leaves taken to the gas. Where the film relaxed lower once the gas was taken away, energies count from that. Rates are for one bond, by harmonic transition-state theory, with no tunnelling or back reaction. Only the molecule, M, X and X's own H vibrate, none more softly than 60 cm⁻¹. A prefactor goes with the barrier as given, and so holds the zero-point term. The rate at 1 bar is the rate once there times the chance that a molecule is there, in equilibrium with an ideal gas, and free energies have each gas at 1 bar. The film needn't last at these temperatures.", "search": "The cells have 30 such bonds. The potential searched 24 at random, and 6 more whose tops or products were their cell's lowest in a quicker look at the rest. At the random ones it found a saddle at 24. Those counts aren't DFT's.", "summary_eV": {"the lowest top over the free gas": {"r²SCAN+rVV10": 1.98, "r²SCAN": 2.24, "rev-vdW-DF2": 1.9, "PBE0-D3(BJ)": 2.02}, "the barrier at the bond with the lowest top": {"r²SCAN+rVV10": 2.42, "r²SCAN": 2.45, "rev-vdW-DF2": 2.37, "PBE0-D3(BJ)": 2.5}, "the lowest energy of reaction": {"r²SCAN+rVV10": -0.68, "r²SCAN": -0.64, "rev-vdW-DF2": -0.64, "PBE0-D3(BJ)": -0.7}, "a typical top over the free gas": {"r²SCAN+rVV10": 2.34, "r²SCAN": 2.62, "rev-vdW-DF2": 2.37, "PBE0-D3(BJ)": 2.38, "note": "It's over 3 bonds. A doubt at one of them: At the top, the reacting atoms have a second imaginary vibration, of 255 cm⁻¹, so a lower structure may lie near."}, "a typical barrier": {"r²SCAN+rVV10": 2.74, "r²SCAN": 2.78, "rev-vdW-DF2": 2.77, "PBE0-D3(BJ)": 2.81, "note": "It's over 3 bonds. A doubt at one of them: At the top, the reacting atoms have a second imaginary vibration, of 255 cm⁻¹, so a lower structure may lie near."}, "a typical energy of reaction": {"r²SCAN+rVV10": -0.62, "r²SCAN": -0.58, "rev-vdW-DF2": -0.57, "PBE0-D3(BJ)": -0.62, "note": "It's over 3 bonds."}}, "methods_agree_on": {"the sign of the lowest energy of reaction": true, "the sign of a typical energy of reaction": true, "the order of the bonds' tops": true, "the order of their energies of reaction": true}, "bonds": [{"cell": 2, "atoms_M_and_X": [13, 31], "chosen_for": "a low top", "outcome": "The path has one saddle.", "over_the_free_gas_and_the_bare_film_eV": {"before the top": {"r²SCAN+rVV10": -0.39, "r²SCAN": -0.14, "rev-vdW-DF2": -0.36, "PBE0-D3(BJ)": -0.41}, "top": {"r²SCAN+rVV10": 2.06, "r²SCAN": 2.31, "rev-vdW-DF2": 2.0, "PBE0-D3(BJ)": 2.11}, "products": {"r²SCAN+rVV10": -0.65, "r²SCAN": -0.61, "rev-vdW-DF2": -0.62, "PBE0-D3(BJ)": -0.65}}, "barrier_eV": {"r²SCAN+rVV10": 2.45, "r²SCAN": 2.46, "rev-vdW-DF2": 2.36, "PBE0-D3(BJ)": 2.52}, "r²SCAN+rVV10": {"zero-point_energies_to_add_eV": {"before the top": 0.05, "top": 0.01, "products": 0.07}, "top's_imaginary_wavenumber_with_the_rest_of_the_film_held_per_cm": 617, "bare_film": {"M's_neighbours_Å": "O 1.62, O 1.63, O 1.63, C 1.84", "X's_neighbours_Å": "H 1.09, H 1.09, H 1.10, Si 1.84", "angles_at_X_from_M_degrees": [111, 111, 111], "distances_Å": {"M–X": 1.84}, "Bader_charges": {"M": 3.16, "X": -0.71}, "gap_at_Γ_eV": {"r²SCAN+rVV10": 6.16, "PBE0-D3(BJ)": 7.95}}, "before the top": {"distances_Å": {"M–X": 1.84, "M–Y": 4.13, "Y–H": 1.34, "X–H": 3.12}, "Bader_charges": {"M": 3.16, "X": -0.75, "Y": 0.05, "H": -0.01}, "Y's_neighbours_Å": "H 1.34, H 1.34", "gap_at_Γ_eV": {"r²SCAN+rVV10": 4.95, "PBE0-D3(BJ)": 6.59}}, "top": {"distances_Å": {"M–X": 2.18, "M–Y": 2.64, "Y–H": 1.85, "X–H": 1.27}, "Bader_charges": {"M": 3.14, "X": -0.55, "Y": -0.5, "H": 0.13}, "gap_at_Γ_eV": {"r²SCAN+rVV10": 4.14, "PBE0-D3(BJ)": 5.7}}, "products": {"distances_Å": {"M–Y": 2.12}, "Bader_charges": {"M": 3.14, "Y": -0.68}, "Y's_neighbours_Å": "H 1.35, Si 2.12", "gap_at_Γ_eV": {"r²SCAN+rVV10": 5.03, "PBE0-D3(BJ)": 6.64}}, "atoms_about_M_at_the_top_Å": "Si(M) 0.00 0.00 0.00; O -0.74 1.40 0.26; O -0.17 -1.27 0.98; O 1.56 0.51 0.19; H(H) -0.50 -0.61 -1.59; C(X) 0.71 -0.63 -1.97; H 1.43 -1.32 -1.52; H 1.17 0.31 -2.27; S(Y) -2.29 -0.69 -1.12; H -2.48 0.53 -1.67; H 0.27 -1.11 -2.85; H -3.32 -1.81 1.44", "rates": {"25 °C": {"log10_prefactor_per_s": 12.3, "log10_rate_once_there_per_s": -29.1, "log10_rate_at_1_bar_per_s": -30.1, "its_range_over_the_methods": [-34.4, -29.1], "free_energy_of_reaction_eV": -0.52}, "400 °C": {"log10_prefactor_per_s": 11.8, "log10_rate_once_there_per_s": -6.6, "log10_rate_at_1_bar_per_s": -10.5, "its_range_over_the_methods": [-12.4, -10.0], "free_energy_of_reaction_eV": -0.45}, "900 °C": {"log10_prefactor_per_s": 11.6, "log10_rate_once_there_per_s": 1.1, "log10_rate_at_1_bar_per_s": -3.6, "its_range_over_the_methods": [-4.7, -3.3], "free_energy_of_reaction_eV": -0.35}}}}, {"cell": 2, "atoms_M_and_X": [30, 35], "chosen_for": "being typical", "outcome": "The path has one saddle.", "over_the_free_gas_and_the_bare_film_eV": {"before the top": {"r²SCAN+rVV10": -0.36, "r²SCAN": -0.11, "rev-vdW-DF2": -0.34, "PBE0-D3(BJ)": -0.38}, "top": {"r²SCAN+rVV10": 2.46, "r²SCAN": 2.71, "rev-vdW-DF2": 2.45, "PBE0-D3(BJ)": 2.51}, "products": {"r²SCAN+rVV10": -0.61, "r²SCAN": -0.58, "rev-vdW-DF2": -0.57, "PBE0-D3(BJ)": -0.62}}, "barrier_eV": {"r²SCAN+rVV10": 2.82, "r²SCAN": 2.82, "rev-vdW-DF2": 2.79, "PBE0-D3(BJ)": 2.89}, "r²SCAN+rVV10": {"zero-point_energies_to_add_eV": {"before the top": 0.03, "top": 0.0, "products": 0.07}, "top's_imaginary_wavenumber_with_the_rest_of_the_film_held_per_cm": 789, "bare_film": {"M's_neighbours_Å": "O 1.62, O 1.63, O 1.65, C 1.84", "X's_neighbours_Å": "H 1.09, H 1.10, H 1.10, Si 1.84", "angles_at_X_from_M_degrees": [110, 111, 111], "distances_Å": {"M–X": 1.84}, "Bader_charges": {"M": 3.15, "X": -0.76}, "gap_at_Γ_eV": {"r²SCAN+rVV10": 6.16, "PBE0-D3(BJ)": 7.95}}, "before the top": {"distances_Å": {"M–X": 1.84, "M–Y": 5.67, "Y–H": 1.34, "X–H": 3.19}, "Bader_charges": {"M": 3.16, "X": -0.79, "Y": 0.08, "H": -0.04}, "Y's_neighbours_Å": "H 1.34, H 1.34", "gap_at_Γ_eV": {"r²SCAN+rVV10": 4.97, "PBE0-D3(BJ)": 6.59}}, "top": {"distances_Å": {"M–X": 2.26, "M–Y": 2.61, "Y–H": 1.78, "X–H": 1.28}, "Bader_charges": {"M": 3.12, "X": -0.48, "Y": -0.45, "H": 0.07}, "gap_at_Γ_eV": {"r²SCAN+rVV10": 4.33, "PBE0-D3(BJ)": 5.9}}, "products": {"distances_Å": {"M–Y": 2.12}, "Bader_charges": {"M": 3.14, "Y": -0.68}, "Y's_neighbours_Å": "H 1.35, Si 2.12", "gap_at_Γ_eV": {"r²SCAN+rVV10": 5.28, "PBE0-D3(BJ)": 6.89}}, "atoms_about_M_at_the_top_Å": "Si(M) 0.00 0.00 0.00; O 1.58 0.24 0.21; O 0.07 -0.89 -1.37; O -0.90 -0.99 0.95; H(H) -0.54 1.67 0.01; C(X) -0.67 1.74 -1.27; H -0.60 1.09 -2.14; S(Y) -0.33 1.90 1.76; H 0.08 2.53 -1.34; H -1.68 2.16 -1.21; H -1.68 1.85 1.82; H 0.15 3.16 -3.49", "rates": {"25 °C": {"log10_prefactor_per_s": 12.2, "log10_rate_once_there_per_s": -35.6, "log10_rate_at_1_bar_per_s": -36.5, "its_range_over_the_methods": [-40.6, -36.3], "free_energy_of_reaction_eV": -0.5}, "400 °C": {"log10_prefactor_per_s": 11.7, "log10_rate_once_there_per_s": -9.5, "log10_rate_at_1_bar_per_s": -13.0, "its_range_over_the_methods": [-14.9, -13.0], "free_energy_of_reaction_eV": -0.44}, "900 °C": {"log10_prefactor_per_s": 11.5, "log10_rate_once_there_per_s": -0.6, "log10_rate_at_1_bar_per_s": -4.8, "its_range_over_the_methods": [-5.9, -4.8], "free_energy_of_reaction_eV": -0.36}}}, "doubts": ["Some of these results are doubtful; see the notes after them."], "notes_on_the_results": {"doubts": ["At the top, the reacting atoms have a second imaginary vibration, of 255 cm⁻¹, so a lower structure may lie near."]}}, {"cell": 3, "atoms_M_and_X": [4, 34], "chosen_for": "being typical", "outcome": "The path has one saddle.", "over_the_free_gas_and_the_bare_film_eV": {"before the top": {"r²SCAN+rVV10": -0.42, "r²SCAN": -0.19, "rev-vdW-DF2": -0.44, "PBE0-D3(BJ)": -0.45}, "top": {"r²SCAN+rVV10": 2.25, "r²SCAN": 2.54, "rev-vdW-DF2": 2.3, "PBE0-D3(BJ)": 2.27}, "products": {"r²SCAN+rVV10": -0.61, "r²SCAN": -0.57, "rev-vdW-DF2": -0.57, "PBE0-D3(BJ)": -0.62}}, "barrier_eV": {"r²SCAN+rVV10": 2.67, "r²SCAN": 2.73, "rev-vdW-DF2": 2.73, "PBE0-D3(BJ)": 2.72}, "r²SCAN+rVV10": {"zero-point_energies_to_add_eV": {"before the top": 0.04, "top": 0.02, "products": 0.07}, "top's_imaginary_wavenumber_with_the_rest_of_the_film_held_per_cm": 517, "bare_film": {"M's_neighbours_Å": "O 1.62, O 1.64, O 1.64, C 1.84", "X's_neighbours_Å": "H 1.09, H 1.09, H 1.10, Si 1.84", "angles_at_X_from_M_degrees": [107, 113, 114], "distances_Å": {"M–X": 1.84}, "Bader_charges": {"M": 3.15, "X": -0.79}, "gap_at_Γ_eV": {"r²SCAN+rVV10": 6.27, "PBE0-D3(BJ)": 8.08}}, "before the top": {"distances_Å": {"M–X": 1.84, "M–Y": 6.16, "Y–H": 1.34, "X–H": 5.0}, "Bader_charges": {"M": 3.15, "X": -0.77, "Y": 0.05, "H": -0.04}, "Y's_neighbours_Å": "H 1.34, H 1.34", "gap_at_Γ_eV": {"r²SCAN+rVV10": 4.77, "PBE0-D3(BJ)": 6.43}}, "top": {"distances_Å": {"M–X": 2.1, "M–Y": 2.48, "Y–H": 1.84, "X–H": 1.24}, "Bader_charges": {"M": 3.14, "X": -0.6, "Y": -0.52, "H": 0.19}, "gap_at_Γ_eV": {"r²SCAN+rVV10": 4.5, "PBE0-D3(BJ)": 6.08}}, "products": {"distances_Å": {"M–Y": 2.11}, "Bader_charges": {"M": 3.13, "Y": -0.67}, "Y's_neighbours_Å": "H 1.34, Si 2.11", "gap_at_Γ_eV": {"r²SCAN+rVV10": 5.1, "PBE0-D3(BJ)": 6.75}}, "atoms_about_M_at_the_top_Å": "Si(M) 0.00 0.00 0.00; O -0.13 1.19 1.08; O -0.82 -1.35 -0.41; O 1.26 -0.79 0.77; H(H) 0.07 1.10 -1.39; C(X) 1.24 0.70 -1.55; H 2.09 0.77 -0.87; S(Y) -1.75 1.27 -1.21; H 1.26 -0.17 -2.20; H -1.96 0.40 -2.21; H 1.31 1.58 -2.21; H 0.94 3.35 0.03; H -3.92 0.48 0.39; O 3.68 -0.51 -2.44; H -3.68 2.90 -1.34", "rates": {"25 °C": {"log10_prefactor_per_s": 11.5, "log10_rate_once_there_per_s": -33.8, "log10_rate_at_1_bar_per_s": -34.0, "its_range_over_the_methods": [-38.6, -34.0], "free_energy_of_reaction_eV": -0.5}, "400 °C": {"log10_prefactor_per_s": 11.1, "log10_rate_once_there_per_s": -9.0, "log10_rate_at_1_bar_per_s": -12.2, "its_range_over_the_methods": [-14.3, -12.2], "free_energy_of_reaction_eV": -0.44}, "900 °C": {"log10_prefactor_per_s": 10.9, "log10_rate_once_there_per_s": -0.6, "log10_rate_at_1_bar_per_s": -4.6, "its_range_over_the_methods": [-5.9, -4.6], "free_energy_of_reaction_eV": -0.36}}}}, {"cell": 3, "atoms_M_and_X": [18, 36], "chosen_for": "a low top", "outcome": "The path has one saddle. The barrier counts from another minimum of the molecule's, which lies 0.03 eV under the path's start.", "over_the_free_gas_and_the_bare_film_eV": {"before the top": {"r²SCAN+rVV10": -0.44, "r²SCAN": -0.21, "rev-vdW-DF2": -0.46, "PBE0-D3(BJ)": -0.48}, "top": {"r²SCAN+rVV10": 1.98, "r²SCAN": 2.24, "rev-vdW-DF2": 1.9, "PBE0-D3(BJ)": 2.02}, "products": {"r²SCAN+rVV10": -0.62, "r²SCAN": -0.59, "rev-vdW-DF2": -0.59, "PBE0-D3(BJ)": -0.65}}, "barrier_eV": {"r²SCAN+rVV10": 2.42, "r²SCAN": 2.45, "rev-vdW-DF2": 2.37, "PBE0-D3(BJ)": 2.5}, "r²SCAN+rVV10": {"zero-point_energies_to_add_eV": {"before the top": 0.04, "top": 0.0, "products": 0.07}, "top's_imaginary_wavenumber_with_the_rest_of_the_film_held_per_cm": 769, "bare_film": {"M's_neighbours_Å": "O 1.62, O 1.63, O 1.65, C 1.84", "X's_neighbours_Å": "H 1.09, H 1.09, H 1.10, Si 1.84", "angles_at_X_from_M_degrees": [109, 111, 112], "distances_Å": {"M–X": 1.84}, "Bader_charges": {"M": 3.16, "X": -0.76}, "gap_at_Γ_eV": {"r²SCAN+rVV10": 6.27, "PBE0-D3(BJ)": 8.08}}, "before the top": {"distances_Å": {"M–X": 1.84, "M–Y": 4.34, "Y–H": 1.34, "X–H": 3.89}, "Bader_charges": {"M": 3.16, "X": -0.79, "Y": 0.05, "H": -0.02}, "Y's_neighbours_Å": "H 1.34, H 1.34", "gap_at_Γ_eV": {"r²SCAN+rVV10": 4.77, "PBE0-D3(BJ)": 6.44}}, "top": {"distances_Å": {"M–X": 2.13, "M–Y": 2.46, "Y–H": 1.8, "X–H": 1.3}, "Bader_charges": {"M": 3.14, "X": -0.6, "Y": -0.48, "H": 0.17}, "gap_at_Γ_eV": {"r²SCAN+rVV10": 4.72, "PBE0-D3(BJ)": 6.31}}, "products": {"distances_Å": {"M–Y": 2.12}, "Bader_charges": {"M": 3.14, "Y": -0.65}, "Y's_neighbours_Å": "H 1.35, Si 2.12", "gap_at_Γ_eV": {"r²SCAN+rVV10": 5.42, "PBE0-D3(BJ)": 7.05}}, "atoms_about_M_at_the_top_Å": "Si(M) 0.00 0.00 0.00; O 0.92 1.02 0.86; O -0.44 0.09 -1.58; O -1.48 0.37 0.70; H(H) 0.80 -1.55 0.21; C(X) -0.27 -1.94 0.83; H -1.24 -2.09 0.34; S(Y) 2.15 -0.90 -0.78; H -0.40 -1.68 1.88; Si -1.94 0.45 -2.11; H 1.67 -1.60 -1.82; H 0.27 -2.90 0.78; H 2.30 -1.56 2.28", "rates": {"25 °C": {"log10_prefactor_per_s": 11.9, "log10_rate_once_there_per_s": -29.0, "log10_rate_at_1_bar_per_s": -29.2, "its_range_over_the_methods": [-33.0, -28.2], "free_energy_of_reaction_eV": -0.51}, "400 °C": {"log10_prefactor_per_s": 11.3, "log10_rate_once_there_per_s": -6.8, "log10_rate_at_1_bar_per_s": -9.8, "its_range_over_the_methods": [-11.8, -9.3], "free_energy_of_reaction_eV": -0.46}, "900 °C": {"log10_prefactor_per_s": 11.1, "log10_rate_once_there_per_s": 0.7, "log10_rate_at_1_bar_per_s": -3.2, "its_range_over_the_methods": [-4.3, -2.9], "free_energy_of_reaction_eV": -0.38}}}}, {"cell": 3, "atoms_M_and_X": [20, 35], "chosen_for": "low products", "outcome": "The path has one saddle.", "over_the_free_gas_and_the_bare_film_eV": {"before the top": {"r²SCAN+rVV10": -0.44, "r²SCAN": -0.22, "rev-vdW-DF2": -0.47, "PBE0-D3(BJ)": -0.48}, "top": {"r²SCAN+rVV10": 2.19, "r²SCAN": 2.48, "rev-vdW-DF2": 2.17, "PBE0-D3(BJ)": 2.24}, "products": {"r²SCAN+rVV10": -0.68, "r²SCAN": -0.64, "rev-vdW-DF2": -0.64, "PBE0-D3(BJ)": -0.7}}, "barrier_eV": {"r²SCAN+rVV10": 2.63, "r²SCAN": 2.7, "rev-vdW-DF2": 2.64, "PBE0-D3(BJ)": 2.72}, "r²SCAN+rVV10": {"zero-point_energies_to_add_eV": {"before the top": 0.04, "top": 0.02, "products": 0.07}, "top's_imaginary_wavenumber_with_the_rest_of_the_film_held_per_cm": 628, "bare_film": {"M's_neighbours_Å": "O 1.62, O 1.63, O 1.63, C 1.84", "X's_neighbours_Å": "H 1.09, H 1.10, H 1.10, Si 1.84", "angles_at_X_from_M_degrees": [110, 111, 112], "distances_Å": {"M–X": 1.84}, "Bader_charges": {"M": 3.15, "X": -0.78}, "gap_at_Γ_eV": {"r²SCAN+rVV10": 6.27, "PBE0-D3(BJ)": 8.08}}, "before the top": {"distances_Å": {"M–X": 1.84, "M–Y": 6.24, "Y–H": 1.34, "X–H": 4.73}, "Bader_charges": {"M": 3.15, "X": -0.82, "Y": 0.05, "H": -0.02}, "Y's_neighbours_Å": "H 1.34, H 1.34", "gap_at_Γ_eV": {"r²SCAN+rVV10": 4.77, "PBE0-D3(BJ)": 6.43}}, "top": {"distances_Å": {"M–X": 2.12, "M–Y": 2.53, "Y–H": 1.82, "X–H": 1.27}, "Bader_charges": {"M": 3.15, "X": -0.6, "Y": -0.46, "H": 0.18}, "gap_at_Γ_eV": {"r²SCAN+rVV10": 4.45, "PBE0-D3(BJ)": 6.02}}, "products": {"distances_Å": {"M–Y": 2.11}, "Bader_charges": {"M": 3.14, "Y": -0.71}, "Y's_neighbours_Å": "H 1.35, Si 2.11", "gap_at_Γ_eV": {"r²SCAN+rVV10": 5.27, "PBE0-D3(BJ)": 6.9}}, "atoms_about_M_at_the_top_Å": "Si(M) 0.00 0.00 0.00; O 1.02 0.48 -1.16; O -0.46 0.88 1.28; O -1.42 0.05 -0.86; H(H) 0.82 -1.48 0.53; C(X) -0.23 -2.10 0.19; H -1.16 -1.96 0.74; S(Y) 2.10 -0.46 1.34; H -0.42 -2.38 -0.85; H 1.48 -0.80 2.48; H 0.28 -2.94 0.68; H 0.62 0.74 3.59; H 2.89 -2.88 0.16; H 5.03 -0.61 0.92", "rates": {"25 °C": {"log10_prefactor_per_s": 11.8, "log10_rate_once_there_per_s": -32.7, "log10_rate_at_1_bar_per_s": -32.9, "its_range_over_the_methods": [-37.5, -32.9], "free_energy_of_reaction_eV": -0.57}, "400 °C": {"log10_prefactor_per_s": 11.3, "log10_rate_once_there_per_s": -8.4, "log10_rate_at_1_bar_per_s": -11.6, "its_range_over_the_methods": [-13.9, -11.5], "free_energy_of_reaction_eV": -0.51}, "900 °C": {"log10_prefactor_per_s": 11.1, "log10_rate_once_there_per_s": -0.2, "log10_rate_at_1_bar_per_s": -4.3, "its_range_over_the_methods": [-5.6, -4.3], "free_energy_of_reaction_eV": -0.42}}}}, {"cell": 3, "atoms_M_and_X": [28, 37], "chosen_for": "being typical", "outcome": "The path has one saddle.", "over_the_free_gas_and_the_bare_film_eV": {"before the top": {"r²SCAN+rVV10": -0.42, "r²SCAN": -0.19, "rev-vdW-DF2": -0.44, "PBE0-D3(BJ)": -0.46}, "top": {"r²SCAN+rVV10": 2.3, "r²SCAN": 2.61, "rev-vdW-DF2": 2.35, "PBE0-D3(BJ)": 2.37}, "products": {"r²SCAN+rVV10": -0.62, "r²SCAN": -0.58, "rev-vdW-DF2": -0.58, "PBE0-D3(BJ)": -0.61}}, "barrier_eV": {"r²SCAN+rVV10": 2.72, "r²SCAN": 2.8, "rev-vdW-DF2": 2.79, "PBE0-D3(BJ)": 2.83}, "r²SCAN+rVV10": {"zero-point_energies_to_add_eV": {"before the top": 0.04, "top": 0.02, "products": 0.07}, "top's_imaginary_wavenumber_with_the_rest_of_the_film_held_per_cm": 662, "bare_film": {"M's_neighbours_Å": "O 1.61, O 1.63, O 1.65, C 1.83", "X's_neighbours_Å": "H 1.09, H 1.09, H 1.10, Si 1.83", "angles_at_X_from_M_degrees": [110, 111, 112], "distances_Å": {"M–X": 1.83}, "Bader_charges": {"M": 3.14, "X": -0.79}, "gap_at_Γ_eV": {"r²SCAN+rVV10": 6.27, "PBE0-D3(BJ)": 8.08}}, "before the top": {"distances_Å": {"M–X": 1.83, "M–Y": 5.65, "Y–H": 1.34, "X–H": 6.23}, "Bader_charges": {"M": 3.14, "X": -0.81, "Y": 0.06, "H": -0.01}, "Y's_neighbours_Å": "H 1.34, H 1.34", "gap_at_Γ_eV": {"r²SCAN+rVV10": 4.78, "PBE0-D3(BJ)": 6.43}}, "top": {"distances_Å": {"M–X": 2.16, "M–Y": 2.6, "Y–H": 1.81, "X–H": 1.27}, "Bader_charges": {"M": 3.12, "X": -0.56, "Y": -0.46, "H": 0.14}, "gap_at_Γ_eV": {"r²SCAN+rVV10": 4.33, "PBE0-D3(BJ)": 5.9}}, "products": {"distances_Å": {"M–Y": 2.11}, "Bader_charges": {"M": 3.13, "Y": -0.67}, "Y's_neighbours_Å": "H 1.35, Si 2.11", "gap_at_Γ_eV": {"r²SCAN+rVV10": 5.21, "PBE0-D3(BJ)": 6.84}}, "atoms_about_M_at_the_top_Å": "Si(M) 0.00 0.00 0.00; O -0.84 1.17 -0.69; O 1.63 0.01 -0.17; O -0.12 0.41 1.60; H(H) -0.65 -1.56 -0.55; C(X) -1.35 -1.60 0.51; H -2.10 -0.86 0.81; S(Y) 0.19 -1.47 -2.14; H -0.88 -2.08 1.37; H 1.32 -1.99 -1.63; Si 2.76 -0.68 0.76; Si 0.76 -0.06 2.87; H -1.88 -2.36 -0.08; H 1.37 0.54 -3.44; O -2.31 -1.20 -3.69; H 2.49 -1.39 -3.76", "rates": {"25 °C": {"log10_prefactor_per_s": 11.6, "log10_rate_once_there_per_s": -34.4, "log10_rate_at_1_bar_per_s": -34.7, "its_range_over_the_methods": [-39.6, -34.7], "free_energy_of_reaction_eV": -0.5}, "400 °C": {"log10_prefactor_per_s": 11.2, "log10_rate_once_there_per_s": -9.2, "log10_rate_at_1_bar_per_s": -12.5, "its_range_over_the_methods": [-14.8, -12.5], "free_energy_of_reaction_eV": -0.45}, "900 °C": {"log10_prefactor_per_s": 11.0, "log10_rate_once_there_per_s": -0.7, "log10_rate_at_1_bar_per_s": -4.9, "its_range_over_the_methods": [-6.2, -4.9], "free_energy_of_reaction_eV": -0.36}}}}], "run_times": ["r²SCAN+rVV10 relaxation of the film alone, in VASP, 3 runs (125 atoms): 247 to 296 s each on 16 vCPUs (AMD EPYC, Intel Xeon).", "a search for the reaction's paths with the learned potential PET-MAD and D3(BJ), 3 runs (128 atoms): 2,285 to 3,352 s each on 8 vCPUs (Intel Xeon).", "r²SCAN+rVV10 search for the saddle and its two sides, in VASP, with the learned potential PET-MAD choosing the steps, 6 runs (128 atoms): 2,251 to 5,096 s each on 16 vCPUs (AMD EPYC, Intel Xeon).", "r²SCAN+rVV10 relaxation of the products, in VASP, with the learned potential PET-MAD choosing the steps, 12 runs (123 atoms): 168 to 559 s each on 16 vCPUs (AMD EPYC, Intel Xeon).", "single points in r²SCAN+rVV10, then rev-vdW-DF2, then r²SCAN, then PBE0-D3(BJ), in VASP, 22 runs (3 to 128 atoms): 166 to 2,077 s each on 16 vCPUs (AMD EPYC, Intel Xeon).", "r²SCAN+rVV10 vibrations of the reacting atoms, by finite differences, in VASP, 24 runs (123 to 128 atoms): 862 to 3,261 s each on 16 vCPUs (AMD EPYC, Intel Xeon).", "r²SCAN+rVV10 single points with no spin, opposed spins and as a triplet, in VASP, 12 runs (123 to 128 atoms): 472 to 995 s each on 16 vCPUs (AMD EPYC, Intel Xeon).", "r²SCAN+rVV10 relaxation of the film once the gas is taken out, in VASP, with the learned potential PET-MAD choosing the steps, 6 runs (125 atoms): 149 to 422 s each on 16 vCPUs (AMD EPYC, Intel Xeon).", "r²SCAN+rVV10 relaxation and vibrations of the free gas, in VASP, 2 runs (3 to 5 atoms): 383 to 632 s each on 16 vCPUs (AMD EPYC, Intel Xeon)."]}